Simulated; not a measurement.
{"series": "XPS lines: A vacancy of O (3-fold in the interior), in a stack of monoclinic HfO₂(001) between TiN(111) electrodes, by its depth", "what_changes": "its depth. The atom with the hole differs too, as each member says", "about": "These values are gathered from the members' own records, and the series may have further members that aren't given here. A pair of members is compared in the methods that have both. The methods disagree on it if two put it in opposite orders, each by more than any stated margin, and it's otherwise too close to tell if one is within that margin. Signs are counted likewise. A percentage is null where the mean size is within the margin. Agreement between methods doesn't show that they're right.", "quantities": [{"quantity": "the change that the defect makes in an atom's Hf 4f binding energy, in eV", "methods_and_checks": ["XPS binding energies by ΔSCF in VASP 6.6.1, with plane waves to 420 eV and PAW potentials, in the meta-GGA r²SCAN, the meta-GGA LAK and the GGA PBEsol, each self-consistent. A binding energy is the total energy with one core electron taken from one atom, less the ground state's, with the atoms held. The valence electrons relax about the hole. The hole is spherical and has no spin, and the other core electrons are frozen, so there are no multiplets, spin–orbit splittings, satellites or widths. The structures were relaxed beforehand in our DFT code's r²SCAN. The runs have the one k-point (¼, ¼, 0), 0.2 eV of Gaussian smearing and no spin. The electron goes to the Fermi level, so the cell stays neutral. The hole's periodic images are removed by this study's own model of a Gaussian charge between grounded plates, with the oxide's calculated optical permittivity. The metal's electrons screen the hole, partly on its own atom, whose gain is counted in the bands within about 1 eV of the Fermi level. Holes are made only in the metal and within about 5.5 Å of it, since in so small a cell a further one and its images can pull the oxide's conduction band down to the Fermi level. The defect has the lowest form that a search found near its site, from starts that were built by rule or proposed by learned potentials. It's named as it was built, and its bonds show what it became. Only a few of the added and near atoms have a hole. Most near ones were picked for a bond to an added atom or for the largest change of their potential in our DFT code, so they aren't typical. The Fermi level sets its charge. Its own images are removed by that model too, with the static permittivity and a charge that is fitted to the far atoms' levels. Each binding energy is calculated as a difference from the same line in a gas. A shift uses no measured value. Against measurements, this study's HSE06 values (r²SCAN's at metals) were off on average by 0.32 eV (28.4%) in 55 shifts of atoms at interfaces or defects (with the right sign in 50 of the 51 of 0.3 eV or more), 0.33 eV (12.1%) in 16 shifts between layers (with the right sign in 16 of the 16 of 0.3 eV or more) and 0.42 eV (42% of a typical shift of 1 eV) in 38 lines counted from another element's or from a metal's Fermi level. Our marks are 25% with nine right signs in ten for each of the first two groups, and 0.5 eV for the third. By those, the first misses. Without GeO₂'s values, whose miss led us to change Ge's PAW file, the first group was 0.29 eV (26.6%) off, and the first misses. 49 more measured values have no calculated one. A measured peak's assignment to a bonding is itself often inferred, and some were measured on another shell, as Ga's and Ge's 3d. As a test of the frozen core, HSE06's shifts between gas molecules were set against all-electron ΔSCF in PySCF: Hf 4f was, on average over 3 shifts, 0.29 eV (21%) too large. Each value is one atom's, in one small model, and atoms of one bonding differ by a few tenths of an eV in a glass. The core is frozen but for the hole."], "members": [{"member": "a vacancy of O (built at O187), 4.5 Å into the monoclinic HfO₂(001) from the electrode's outer plane at interface 1: Hf163, 2.1 Å from the defect's centre, with bonds to five O", "note": "In r²SCAN, LAK and PBEsol the hole on Hf163 with the defect takes much of an electron from the metal, so its line is a well-screened state's, up to about 1 eV under the poorly screened one. In r²SCAN, LAK and PBEsol the hole on Hf163 in the clean stack takes much of an electron from the metal, so its line is a well-screened state's, up to about 1 eV under the poorly screened one.", "r²SCAN": -0.41, "LAK": -0.4, "PBEsol": -0.36}, {"member": "a vacancy of O (built at O353), 0.9 Å outside the electrode's outer plane at interface 2: Hf341, 1.8 Å from the defect's centre, with bonds to four O and one Ti", "note": "In r²SCAN and PBEsol the hole on Hf341 in the clean stack takes much of an electron from the metal, so its line is a well-screened state's, up to about 1 eV under the poorly screened one.", "r²SCAN": 0.0, "LAK": -0.02, "PBEsol": 0.08}], "agreement": {"margin": 0.1, "all methods": {"on_each_member's_sign": {"agree": 1, "disagree": 0, "too_close_to_tell": 1}, "on_each_pair's_order": {"agree": 1, "disagree": 0}}, "LAK against r²SCAN": {"on_each_member's_sign": {"agree": 1, "disagree": 0, "too_close_to_tell": 1}, "on_each_pair's_order": {"agree": 1, "disagree": 0}, "mean_difference": -0.005, "mean_absolute_difference_as_percent_of_the_mean_size": 7.3, "mean_absolute_difference_in_changes_between_members_as_percent_of_their_mean_size": 7.3}, "PBEsol against r²SCAN": {"on_each_member's_sign": {"agree": 1, "disagree": 0, "too_close_to_tell": 1}, "on_each_pair's_order": {"agree": 1, "disagree": 0}, "mean_difference": 0.065, "mean_absolute_difference_as_percent_of_the_mean_size": 31.7, "mean_absolute_difference_in_changes_between_members_as_percent_of_their_mean_size": 7.3}}}, {"quantity": "the change that the defect makes in an atom's O 1s binding energy, in eV", "methods_and_checks": ["XPS binding energies by ΔSCF in VASP 6.6.1, with plane waves to 420 eV and PAW potentials, in the meta-GGA r²SCAN, the meta-GGA LAK and the GGA PBEsol, each self-consistent. A binding energy is the total energy with one core electron taken from one atom, less the ground state's, with the atoms held. The valence electrons relax about the hole. The hole is spherical and has no spin, and the other core electrons are frozen, so there are no multiplets, spin–orbit splittings, satellites or widths. The structures were relaxed beforehand in our DFT code's r²SCAN. The runs have the one k-point (¼, ¼, 0), 0.2 eV of Gaussian smearing and no spin. The electron goes to the Fermi level, so the cell stays neutral. The hole's periodic images are removed by this study's own model of a Gaussian charge between grounded plates, with the oxide's calculated optical permittivity. The metal's electrons screen the hole, partly on its own atom, whose gain is counted in the bands within about 1 eV of the Fermi level. Holes are made only in the metal and within about 5.5 Å of it, since in so small a cell a further one and its images can pull the oxide's conduction band down to the Fermi level. The defect has the lowest form that a search found near its site, from starts that were built by rule or proposed by learned potentials. It's named as it was built, and its bonds show what it became. Only a few of the added and near atoms have a hole. Most near ones were picked for a bond to an added atom or for the largest change of their potential in our DFT code, so they aren't typical. The Fermi level sets its charge. Its own images are removed by that model too, with the static permittivity and a charge that is fitted to the far atoms' levels. Each binding energy is calculated as a difference from the same line in a gas, and put on an absolute scale by the measured O 1s at 539.9 eV in H₂O (as given in Huang, J. Chem. Theory Comput., 20, 7990, 2024). A shift uses no measured value. Against measurements, this study's HSE06 values (r²SCAN's at metals) were off on average by 0.32 eV (28.4%) in 55 shifts of atoms at interfaces or defects (with the right sign in 50 of the 51 of 0.3 eV or more), 0.33 eV (12.1%) in 16 shifts between layers (with the right sign in 16 of the 16 of 0.3 eV or more) and 0.42 eV (42% of a typical shift of 1 eV) in 38 lines counted from another element's or from a metal's Fermi level. Our marks are 25% with nine right signs in ten for each of the first two groups, and 0.5 eV for the third. By those, the first misses. Without GeO₂'s values, whose miss led us to change Ge's PAW file, the first group was 0.29 eV (26.6%) off, and the first misses. 49 more measured values have no calculated one. A measured peak's assignment to a bonding is itself often inferred, and some were measured on another shell, as Ga's and Ge's 3d. Of the shifts in the first two groups, O's 12 were 0.50 eV (32.1%) off. As a test of the frozen core, HSE06's shifts between gas molecules were set against all-electron ΔSCF in PySCF: O 1s was, on average over 15 shifts, 0.02 eV (1%) off. Each value is one atom's, in one small model, and atoms of one bonding differ by a few tenths of an eV in a glass. The core is frozen but for the hole."], "members": [{"member": "a vacancy of O (built at O187), 4.5 Å into the monoclinic HfO₂(001) from the electrode's outer plane at interface 1: O173, 2.4 Å from the defect's centre, with bonds to four Hf", "LAK": 0.1}, {"member": "a vacancy of O (built at O353), 0.9 Å outside the electrode's outer plane at interface 2: O329, 2.4 Å from the defect's centre, with bonds to three Hf", "r²SCAN": 0.1, "LAK": 0.08, "PBEsol": 0.11}]}]}